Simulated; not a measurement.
{"formula": "SmRu4Sn6", "space_group": "I-42m", "property": "electric field gradients and quadrupole couplings", "method": {"name": "r²SCAN", "program": "our DFT code", "known_error": "In our tests on 74 crystals, 83 quadrupole couplings of various elements lay typically 10% from the measured ones, and within 25% four times in five, though small ones can be far off."}, "notes": ["The gradients are for atoms at rest. Vzz is the tensor's principal value of largest size. A coupling is the size of eQVzz/h, for the isotope's tabulated quadrupole moment Q (Stone, IAEA, INDC(NDS)-0833, 2021). A site's number counts its element's sites in the structure's order.", "Spin–orbit coupling is left out, which can move the gradients at and beside Sn. In our tests it moved some heavy elements' by next to nothing, and Bi's in Bi₂Se₃ by over half.", "In our tests on five metals of lanthanides with 4f in the core, each relaxed in both codes, our DFT code's and VASP's gradients at atoms other than the lanthanide and Pt differed by up to a quarter, and small ones and their asymmetries by more.", "Any hyperfine field from the 4f moments of Sm is left out.", "The remaining notes are on the crystal's structure and ground state.", "Sm is calculated as trivalent, with its 4f electrons held in the core, so their moment and levels are left out. Its PAW file is pslibrary's, regenerated with an added f projector that was set by agreement with VASP.", "The ground state's values with spin–orbit coupling are our DFT code's without it, plus the changes that VASP finds in r²SCAN, since our DFT code can't add it with our PAW files that hold 4f electrons in the core."], "caution": "Some of these results are doubtful; see the notes after them.", "structure": {"cell": {"a": 6.886, "c": 9.797}, "sites": [["Sm", "2a", 0, 0, 0], ["Ru", "8i", 0.1728, 0.1728, 0.4219], ["Sn", "4c", 0, 0.5, 0], ["Sn", "8i", 0.1759, 0.1759, 0.7053]], "relaxed_in": "r²SCAN", "starting_structure": "a calculated one from the Materials Project"}, "values": {"sites": {"Sm": {"Vzz_1e21_V_per_m2": null}, "Ru": {"Vzz_1e21_V_per_m2": 5.27, "asymmetry": 0.12, "Vzz_axis": "at 90° to its shortest bond (to Sn)", "isotope": "101Ru", "quadrupole_coupling_size_MHz": 58.6, "highest_NQR_line_MHz": 17.5}, "Sn1": {"Vzz_1e21_V_per_m2": 22.8, "asymmetry": 0.75}, "Sn2": {"Vzz_1e21_V_per_m2": -26.8, "asymmetry": 0.05}}}, "ground_state": {"method": "r²SCAN", "program": "our DFT code", "energy_above_hull_meV_per_atom": 0, "magnetic_order_without_4f_moments": "none"}, "notes_on_the_results": {"notes": ["In 10²¹ V/m², Vzz comes out as +17.2 (asymmetry 0.00) at Sm. That isn't given as a value, since the 4f electrons are frozen as a round shell, which leaves out their own gradient.", "Among the atoms of Ru, Vzz lies along 4 different directions.", "By Löwdin's projections, Ru's d orbitals hold 7.60 electrons, and dxy + dx²−y² − (dxz + dyz)/2 − dz² is −0.06, with z along the axis of Vzz. These counts move charge from anions to cations, so they compare only between sites with like neighbours, and to about 0.03 electron. A positive imbalance makes Vzz more positive, but uneven p orbitals, which aren't counted, often outweigh it.", "At Sn1 and Sn2, a coarser mesh of k-points may change the gradient by up to a quarter, or by 0.04 × 10²¹ V/m² where it is small."]}, "run_times": {"this_property": ["Our DFT code, r²SCAN single point with electric field gradients (11 atoms, 800 k-points): 18 s on 16 vCPUs (AMD EPYC).", "Our DFT code, r²SCAN single point with electric field gradients (11 atoms, 7×7×7 k-mesh): 44 s on 4 vCPUs (AMD EPYC).", "Our DFT code, r²SCAN single point (11 atoms, 7×7×7 k-mesh): 72 s on 4 vCPUs (AMD EPYC).", "Together these used 13 vCPU-minutes."]}}